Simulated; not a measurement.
{"formula": "LiAc2WO6", "space_group": "P2_1/c", "property": "electric field gradients and quadrupole couplings", "method": {"name": "r²SCAN+U (U = 3 eV on W)", "program": "dft", "known_error": "In our tests on 74 crystals, none a known magnet or with a U, 83 quadrupole couplings lay typically 10% from the measured ones, but small ones can be far off, and in four salts with nearly degenerate d orbitals Fe's Mössbauer splittings were mostly 1.6 to 3 times too large."}, "notes": ["The gradients are for atoms at rest. Vzz is the tensor's principal value of largest size. A coupling is the size of eQVzz/h, for the isotope's tabulated quadrupole moment Q (Stone, IAEA, INDC(NDS)-0833, 2021). A site's number counts its element's sites in the structure's order.", "Spin–orbit coupling is left out, which can move the gradients at and beside W. In our tests it moved some heavy elements' by next to nothing, and Bi's in Bi₂Se₃ by over half.", "We haven't compared a gradient at Ac and W with measurement, so the known error doesn't cover it.", "The gradients are those of the magnetic state, whose order, uneven filling of the orbitals or slight distortion can give a site a gradient or an asymmetry that the structure's symmetry forbids. Where it makes a site's atoms differ, the largest is given. An NQR line leaves out the hyperfine field of that order, which would split it.", "The remaining notes are on the crystal's structure and ground state.", "The gap in r²SCAN+U may be too narrow, but a U on Mo or W can also open a gap in a crystal that is really a metal.", "The magnetic orders were compared without spin–orbit coupling, which is strong on W, and can change which is lowest.", "r²SCAN+U can choose the wrong magnetic order, or give one to a crystal that really has none.", "A U can give moments to a compound with one d electron that really has none, as it does the metal SrVO₃, and VO₂, whose ions really pair."], "caution": "Some of these results are doubtful; see the notes after them.", "structure": {"cell": {"a": 5.773, "b": 5.661, "c": 9.935, "beta": 125.59}, "sites": [["Li", "2a", 0, 0, 0], ["Ac", "4e", 0.2454, 0.0345, 0.7491], ["W", "2d", 0.5, 0, 0.5], ["O", "4e", 0.1932, 0.2045, 0.467], ["O", "4e", 0.2517, 0.7287, 0.4594], ["O", "4e", 0.3298, 0.001, 0.2601]], "relaxed_in": "r²SCAN+U (U = 3 eV on W)", "starting_structure": "a calculated one from the Alexandria database"}, "values": {"sites": {"Li": {"Vzz_1e21_V_per_m2": 0.09, "asymmetry": 0.41, "Vzz_axis": "at 53° to its shortest bond (to O)", "isotope": "7Li", "quadrupole_coupling_size_MHz": 0.087, "highest_NQR_line_MHz": 0.045}, "Ac": {"Vzz_1e21_V_per_m2": -20.2, "asymmetry": 0.55}, "W": {"Vzz_1e21_V_per_m2": -26.5, "asymmetry": 0.05}, "O1": {"Vzz_1e21_V_per_m2": -1.08, "asymmetry": 0.66, "isotope": "17O", "quadrupole_coupling_size_MHz": 0.668, "highest_NQR_line_MHz": 0.187}, "O2": {"Vzz_1e21_V_per_m2": 1.02, "asymmetry": 0.95, "isotope": "17O", "quadrupole_coupling_size_MHz": 0.631, "highest_NQR_line_MHz": 0.168}, "O3": {"Vzz_1e21_V_per_m2": -1.09, "asymmetry": 0.95, "isotope": "17O", "quadrupole_coupling_size_MHz": 0.674, "highest_NQR_line_MHz": 0.18}}}, "ground_state": {"method": "r²SCAN+U", "program": "dft", "energy_above_hull_meV_per_atom": 0, "magnetic_order": "antiferromagnetic"}, "notes_on_the_results": {"notes": ["Where the asymmetry is near 1, Vzz's sign and axis say little.", "The remaining notes are on the crystal's structure and ground state.", "The lowest calculated mixture of competing phases rests on the fitted energy of W, with which that metal's compounds are usually off by 0.1 eV for each of its atoms, and seldom by over 0.3. Alloys and other metal-rich compounds of W are left out in r²SCAN+U, and one of them might lower the mixture.", "The electrons with a U may settle in several states, and this is the lowest that a search found in this cell."]}, "run_times": {"this_property": ["r²SCAN+U single point with electric field gradients (20 atoms, 150 k-points, spin-polarised): 41 s on 16 vCPUs (AMD EPYC)."]}}